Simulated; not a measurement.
{"film": "amorphous In–Ga oxide (In:Ga = 3:1)", "defect": "two H in an oxygen vacancy", "method": "Plane-wave PAW DFT in VASP 6.6.1, with the potentials In_d, Ga_d_GW, Zn, O and H, at 450 eV, in a periodic amorphous cell of about 72 metal atoms, made self-consistent at the one k-point (¼, ¼, ¼). Each run begins with a rough one in PBEsol, which in a charged cell gives a BRMIX warning, as it starts from neutral atoms. Every run is a single point at a structure that r²SCAN relaxed in our DFT code, in a cell that a learned potential had quenched. A defect's structure is a minimum from a search about one site. It needn't be the lowest there, nor its charge the stable one. The cell has one defect for about 100 O, and a uniform background cancels any charge. Its O are matched to the perfect film's by the least movement, which also names any vacant site, and a distance from the defect is from the nearest of that site and its H. r²SCAN and LAK are meta-GGAs, and HSE06 is a screened hybrid. A shift is a core electron's binding energy, as XPS sees it, less its element's mean in the perfect cell. An initial-state shift has no hole, and is that of the depth of r²SCAN's 1s level, for the metals too. A shift with the hole comes from the cost in total energy of taking an electron from one atom's O 1s, In 3d, Ga 2p or Zn 2p shell and out of the cell, while the valence electrons relax, without spin, and the atoms and the other core electrons are held. That cost less the 1s level's depth is set against its mean over eight O, or two atoms of that metal, drawn at random from the perfect cell, and the difference is added to the initial-state shift. A defect's cell is aligned with the perfect one on the levels of the half of the atoms that lie furthest from the defect. The atoms described are any hydroxyl's O, the nearest metal to any H on metal and, where electrons are trapped, the nearby metal or pair of metals whose spheres gain most s electrons in r²SCAN. Beside an H, those must also match the metals that hold the electrons in our DFT code. If that leaves no O or no metal, the most changed one is added, which is that within 4 Å whose 1s level the defect moves most, up or down. In, Ga and Zn count as bonded to O within 2.65, 2.35 and 2.5 Å, and to H within 2.45, 2.2 and 2.25, and H to O within 1.3.", "film's_making": "The film is modelled by 8 cubic, periodic and stoichiometric cells of 180 atoms, with no surface and no hydrogen of their own. A learned potential cooled each from a melt, at 10 K/ps from 1,900 to 700 K, at no pressure. r²SCAN relaxed the cells to zero pressure, though a cube keeps a shear stress of about 1 GPa, and aged them: it put a vacancy (neutral, and +2) or a proton at each O, or a hydride beside each metal atom, relaxed, undid that and relaxed again, and kept any form that was over 0.04 eV lower with no O–O or metal–metal bond. A wider search can still find lower ones. A sputtered or ALD film isn't made so, and its structure may differ.", "known_errors": "An initial-state shift can have the wrong sign beside a defect: in our first 450 or so defects, r²SCAN's hole added 0.4 to 1.0 eV at a hydroxyl, and took 0.3 to 1.0 eV from a metal with trapped electrons, 0.2 ± 0.1 from a hydride's metal and 0.1 ± 0.2 from an O beside a vacancy. Beside a charged defect that was alone, with no free carriers, the shifts would be roughly 0.2 eV higher for each positive charge and lower for each negative one, which can be 100% of them, and that isn't added. The few drawn atoms leave the zero of the shifts with a hole unsure by about 0.04 eV, or 8% of a shift of 0.5 eV. In five defects' cells, a cutoff of 600 eV or four k-points moved r²SCAN's shifts by at most 0.01 eV, or 2% of their mean size. Between gases, such shifts were within about 5% of those of PySCF with all electrons, though each metal had only two or three gases. No larger cell was tried, and no second code has repeated a film.", "lab_check": "Against hydroxyls' measured O 1s shifts in eight crystalline hydroxides and oxyhydroxides, r²SCAN's were 14% (0.16 eV) off on average, mostly too small, which passes our bar of 25%. LAK's and HSE06's were 12% off. In amorphous InGaZnO₄, ZnGa₂O₄ and ZnAl₂O₄, seven separations of O 1s from a metal's line, less the same in that metal's own oxide, were 92% (0.23 eV) off in r²SCAN, which misses that bar, though the sources themselves scatter by 0.1 to 0.3 eV. The shifts of metal–metal bonds in GaSe and InSe had the right sign and were 33% too small, but are too few for a test. No shift at a vacancy or a hydride was checked.", "series": "XPS shifts: pairs of H in oxygen vacancies in amorphous In–Ga oxide (In:Ga = 3:1)", "cell": {"name": "cell 8, site 91", "atoms_with_no_defect": "In54 Ga18 O108", "side_Å": 13.25, "film's_density_g/cm³": 6.51}, "charge": "0", "hydrogen_is": "two H on metals", "metals_about_the_vacant_site_in_the_perfect_film": "In3Ga", "atoms_within_4_Å_of_the_defect_or_described_below,_by_their_numbers_in_this_cell,_xyz_in_Å": "the vacant site: -0.74 0.17 -0.16; H 179: 0.00 0.00 0.00; H 180: -1.79 0.64 -0.86; Ga 62: 0.20 -1.39 0.87; In 17: 0.96 1.53 -0.10; In 29: -1.17 -0.43 -2.23; In 44: -2.55 1.28 0.83; O 87: -0.65 2.20 1.19; O 99: 2.02 -1.34 0.29; O 104: -0.75 -2.24 -0.73; O 144: -3.94 -0.24 0.01; O 167: 0.01 -0.43 2.54; O 80: 0.73 0.46 -2.47; O 139: -2.06 1.19 -3.41; O 134: -3.84 2.61 -0.26; O 177: 2.16 1.26 1.79; O 171: -2.93 -1.51 -3.03; O 147: 2.84 1.30 -1.09; O 155: -2.83 -0.26 2.46; In 27: -4.30 -1.53 -1.52; In 19: 0.29 1.58 2.98; In 16: 2.63 -0.64 -2.09; O 131: -0.47 -2.83 1.89; In 26: -1.34 3.09 -3.39; O 172: -5.00 0.41 -2.46; O 166: 0.99 3.31 -1.12; Ga 61: -5.27 1.87 -1.34; O 176: -1.55 4.31 -1.71; In 6: -3.77 0.21 -4.15; In 20: 3.22 -0.68 2.07; O 108: -0.45 -2.08 -3.41", "atoms": [{"line": "O 1s of atom 139", "is": "the most changed O within 4 Å", "neighbours_(and_how_many_O_each_metal_has)": "In at 2.03 Å (4 O), In at 2.10 Å (6 O), In at 2.20 Å (5 O)", "from_the_defect_Å": 2.63, "in_the_perfect_film": "In at 2.05 Å (4 O), In at 2.14 Å (6 O), In at 2.18 Å (6 O)", "moved_from_there_Å": 0.34, "initial-state_shift_in_r²SCAN_eV": -0.56, "of_which_the_change_from_the_perfect_film_eV": -0.26, "shift_with_the_hole_eV": {"r²SCAN": -0.58, "LAK": -0.58, "HSE06": -0.61}}, {"line": "Ga 2p of atom 62", "is": "the nearest metal to an H on metal", "neighbours": "O at 1.89, 1.91, 1.94 and 2.05 Å; H at 1.65 Å; nearest metal In at 3.15 Å", "from_the_defect_Å": 1.65, "in_the_perfect_film": "O at 1.90, 1.91, 1.93, 1.96 and 2.07 Å; nearest metal In at 3.12 Å", "moved_from_there_Å": 0.21, "initial-state_shift_in_r²SCAN_eV": 0.3, "of_which_the_change_from_the_perfect_film_eV": 0.14, "shift_with_the_hole_eV": {"r²SCAN": 0.04, "LAK": 0.05, "HSE06": 0.05}}, {"line": "In 3d of atom 29", "is": "the nearest metal to an H on metal", "neighbours": "O at 2.11, 2.14, 2.20, 2.21 and 2.39 Å; H at 1.85 Å; nearest metal Ga at 3.23 Å", "from_the_defect_Å": 1.85, "in_the_perfect_film": "O at 2.12, 2.14, 2.16, 2.18, 2.21 and 2.37 Å; nearest metal Ga at 3.22 Å", "moved_from_there_Å": 0.14, "initial-state_shift_in_r²SCAN_eV": -0.18, "of_which_the_change_from_the_perfect_film_eV": 0.07, "shift_with_the_hole_eV": {"r²SCAN": -0.35, "LAK": -0.36, "HSE06": -0.38}}], "other_atoms_within_4_Å": {"columns": "the atom (and its neighbours), its distance from the defect in Å, its initial-state shift in r²SCAN, and the change in that from the perfect film, in eV", "rows": ["In 17 (5 O and 1 H, was 5 O) 1.81 0.16 -0.07", "In 44 (5 O and 1 H, was 6 O) 1.95 -0.10 -0.06", "O 87 (In3) 2.44 -0.35 0.04", "O 99 (In3Ga) 2.44 0.47 -0.02", "O 104 (In2Ga2) 2.47 0.05 0.22", "O 144 (In3) 2.49 -0.56 -0.10", "O 167 (In2Ga) 2.58 -0.40 0.05", "O 80 (In3Ga, was In2Ga) 2.61 -0.11 0.20", "O 134 (In3Ga) 2.91 -0.23 -0.05", "O 177 (In3Ga) 3.08 0.29 -0.08", "O 171 (In3Ga) 3.27 -0.18 0.03", "O 147 (In4) 3.31 -0.19 0.00", "O 155 (In4) 3.37 -0.26 -0.04", "In 27 (5 O) 3.39 -0.41 -0.04", "In 19 (6 O) 3.39 -0.03 0.04", "In 16 (6 O) 3.42 0.10 0.07", "O 131 (In3Ga) 3.43 0.16 0.01", "In 26 (4 O) 3.55 0.14 -0.07", "O 172 (In3Ga) 3.60 0.04 -0.07", "O 166 (In2Ga) 3.63 -0.11 0.00", "Ga 61 (5 O) 3.73 -0.12 -0.03", "O 176 (In2Ga) 3.77 0.19 0.07", "In 6 (6 O) 3.87 -0.49 -0.15", "In 20 (6 O) 3.89 0.20 -0.08", "O 108 (In2Ga2) 3.96 -0.23 0.15"]}, "initial-state_shifts_in_r²SCAN_of_the_cell's_107_O": {"mean_change_from_the_perfect_film_of_the_17_within_4_Å_eV": 0.01, "greatest_eV": {"here": 0.67, "at_the_same_sites_in_the_perfect_film": 0.66}, "number_over_+0.8_eV": {"here": 0, "at_the_same_sites_in_the_perfect_film": 0}}, "mean_seconds_for_one_hole_on_16_vCPUs,_with_the_last_two_starting_from_r²SCAN's_orbitals": {"the start in PBEsol": 252, "r²SCAN": 369, "LAK": 548, "HSE06": 2153}, "run_times": ["r²SCAN ground state, with core levels and field gradients, in VASP, 2 runs (180 to 181 atoms): 496 to 983 s each on 16 vCPUs (AMD EPYC, Intel Xeon).", "single points with a core hole in r²SCAN, then LAK, then HSE06, in VASP, 3 runs (181 atoms): 2,624 to 3,908 s each on 16 vCPUs (AMD EPYC, Intel Xeon).", "LAK ground state, with core levels and field gradients, in VASP (181 atoms): 777 s on 16 vCPUs (Intel Xeon).", "HSE06 ground state, with core levels and field gradients, in VASP (181 atoms): 2,680 s on 16 vCPUs (AMD EPYC)."]}